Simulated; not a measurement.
{"formula": "Na2YPuO6", "space_group": "R3", "property": "electric field gradients and quadrupole couplings", "method": {"name": "r²SCAN+U (U = 1 eV on Pu)", "program": "dft", "known_error": "In our tests on 74 crystals, none a known magnet or with a U, 83 quadrupole couplings lay typically 10% from the measured ones, but small ones can be far off, and in four salts with nearly degenerate d orbitals Fe's Mössbauer splittings were mostly 1.6 to 3 times too large."}, "notes": ["The gradients are for atoms at rest. Vzz is the tensor's principal value of largest size. A coupling is the size of eQVzz/h, for the isotope's tabulated quadrupole moment Q (Stone, IAEA, INDC(NDS)-0833, 2021). A site's number counts its element's sites in the structure's order.", "Spin–orbit coupling is left out, which can move the gradients at and beside Pu. In our tests it moved some heavy elements' by next to nothing, and Bi's in Bi₂Se₃ by over half.", "The gradients are those of the magnetic state, whose order, uneven filling of the orbitals or slight distortion can give a site a gradient or an asymmetry that the structure's symmetry forbids. Where it makes a site's atoms differ, the largest is given. An NQR line leaves out the hyperfine field of that order, which would split it.", "The remaining notes are on the crystal's structure and ground state.", "With spin–orbit coupling a gap in r²SCAN+U is usually too narrow, so it needn't be nearer the real one than the gap without.", "r²SCAN+U can choose the wrong magnetic order, or give one to a crystal that really has none."], "caution": "The crystal's structure or ground state is in some doubt; see the notes after the results.", "structure": {"cell": {"a": 5.742, "c": 14.464}, "sites": [["Na", "3a", 0, 0, 0], ["Na", "3a", 0, 0, 0.499], ["Y", "3a", 0, 0, 0.2316], ["Pu", "3a", 0, 0, 0.729], ["O", "9b", 0.0165, 0.4135, 0.4721], ["O", "9b", 0.084, 0.722, 0.3138]], "relaxed_in": "r²SCAN+U (U = 1 eV on Pu)", "starting_structure": "a calculated one from the Alexandria database"}, "values": {"sites": {"Na1": {"Vzz_1e21_V_per_m2": 1.37, "asymmetry": 0.0, "Vzz_axis": "along c", "isotope": "23Na", "quadrupole_coupling_size_MHz": 3.45, "highest_NQR_line_MHz": 1.73}, "Na2": {"Vzz_1e21_V_per_m2": 1.01, "asymmetry": 0.0, "Vzz_axis": "along c", "isotope": "23Na", "quadrupole_coupling_size_MHz": 2.55, "highest_NQR_line_MHz": 1.27}, "Y": {"Vzz_1e21_V_per_m2": 1.2, "asymmetry": 0.0}, "Pu": {"Vzz_1e21_V_per_m2": null}, "O1": {"Vzz_1e21_V_per_m2": 4.97, "asymmetry": 0.09, "isotope": "17O", "quadrupole_coupling_size_MHz": 3.07, "highest_NQR_line_MHz": 0.921}, "O2": {"Vzz_1e21_V_per_m2": 5.02, "asymmetry": 0.12, "isotope": "17O", "quadrupole_coupling_size_MHz": 3.11, "highest_NQR_line_MHz": 0.93}}}, "ground_state": {"method": "r²SCAN+U", "program": "dft", "energy_above_hull_meV_per_atom": 49, "magnetic_order": "antiferromagnetic"}, "notes_on_the_results": {"notes": ["In 10²¹ V/m², Vzz comes out as +2.86 (asymmetry 0.00) at Pu. That isn't given as a value, since the f shell may be partly filled, and this calculation can't be relied on for which of its orbitals are filled.", "The remaining notes are on the crystal's structure and ground state.", "The ground state's moments on plutonium are the spins alone, without the orbital moments that spin–orbit coupling brings. The real moments on plutonium, and their order, may be quite different, or they may vanish.", "The electrons with a U may settle in several states, and this is the lowest that a search found in this cell."]}, "run_times": {"this_property": ["r²SCAN+U single point with electric field gradients (20 atoms, 196 k-points, spin-polarised): 28 s on 16 vCPUs (AMD EPYC)."]}}